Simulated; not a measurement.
{"formula": "Ba4P2Se", "space_group": "I4_1/amd", "property": "electric field gradients and quadrupole couplings", "method": {"name": "r²SCAN+rVV10", "program": "dft", "known_error": "In our tests on 74 crystals, 83 quadrupole couplings of various elements lay typically 10% from the measured ones, and within 25% four times in five, though small ones can be far off."}, "notes": ["The gradients are for atoms at rest. Vzz is the tensor's principal value of largest size. A coupling is the size of eQVzz/h, for the isotope's tabulated quadrupole moment Q (Stone, IAEA, INDC(NDS)-0833, 2021)."], "caution": "Some of these results are doubtful; see the notes after them.", "structure": {"origin_choice": 2, "cell": {"a": 10.159, "c": 10.471}, "sites": [["Ba", "16h", 0, 0.0616, 0.7106], ["P", "8c", 0, 0, 0], ["Se", "4b", 0, 0.25, 0.375]], "relaxed_in": "r²SCAN+rVV10", "starting_structure": "a calculated one from the Alexandria database"}, "values": {"sites": {"Ba": {"Vzz_1e21_V_per_m2": 1.85, "asymmetry": 0.92, "Vzz_axis": "along c (towards a neighbouring P)", "isotope": "137Ba", "quadrupole_coupling_size_MHz": 10.6, "highest_NQR_line_MHz": 5.98}, "P": {"Vzz_1e21_V_per_m2": 1.86, "asymmetry": 0.73}, "Se": {"Vzz_1e21_V_per_m2": 4.62, "asymmetry": 0.0}}}, "ground_state": {"method": "r²SCAN+rVV10", "program": "dft", "energy_above_hull_meV_per_atom": 86, "magnetic_order": "none"}, "notes_on_the_results": {"notes": ["Where the asymmetry is near 1, Vzz's sign and axis say little.", "The remaining notes are on the crystal's structure and ground state.", "At its size, the gap in r²SCAN+rVV10 is typically 20 to 40% too narrow, by our tests, and can be under half the real one."]}, "run_times": {"this_property": ["r²SCAN+rVV10 single point with electric field gradients (14 atoms, 72 k-points): 28 s on 4 vCPUs (AMD EPYC)."]}}